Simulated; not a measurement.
{"formula": "SrPd2Bi2", "space_group": "P2_1/m", "property": "Bader charges", "method": {"name": "r²SCAN+rVV10, with Bader's analysis of the density", "program": "our DFT code", "known_error": "In our tests on over 100 crystals, our DFT code's and VASP's mean charges of an element differed by 0.01 e in the median, and by about 0.3 e at most, in perchlorates, where our DFT code's match a calculation with all the electrons."}, "notes": ["Sites are numbered by element in the order of the structure's list, and are given only where an element's atoms differ by 0.05 e or more.", "A Bader charge is not an oxidation state: in a salt it's usually smaller, and in an alloy it also counts how the atoms share the space.", "Our own script averages the atoms' charges, and gives any maximum of the density on a bond between two like atoms of a non-metal or metalloid to those atoms.", "Electrons between the atoms, as in an electride, count as an atom's unless the density has a maximum there.", "The values leave out spin–orbit coupling."], "structure": {"cell": {"a": 4.898, "b": 4.765, "c": 10.77, "beta": 91.87}, "sites": [["Sr", "2e", 0.2387, 0.25, 0.238], ["Pd", "2e", 0.2538, 0.25, 0.6292], ["Pd", "2e", 0.8103, 0.25, 0.0001], ["Bi", "2e", 0.2924, 0.25, 0.8795], ["Bi", "2e", 0.7484, 0.25, 0.5041]], "relaxed_in": "r²SCAN+rVV10", "starting_structure": "a calculated one from the Materials Project"}, "values": {"mean_charges_e": {"Sr": 1.43, "Pd": -0.68, "Bi": -0.04}, "charges_of_unlike_sites_e": {"Pd1": -0.73, "Pd2": -0.62, "Bi1": -0.07, "Bi2": -0.01}, "mean_basin_volumes_Å3": {"Sr": 20.5, "Pd": 23.6, "Bi": 28.9}}, "ground_state": {"method": "r²SCAN+rVV10", "program": "our DFT code", "energy_above_hull_meV_per_atom": 0, "magnetic_order": "none"}, "run_times": {"this_property": ["Our DFT code, r²SCAN+rVV10 single point with Bader charges (10 atoms, 360 k-points): 11 s on 16 vCPUs (AMD EPYC)."]}}